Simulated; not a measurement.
{"formula": "YMg2Cu4", "space_group": "I4/mmm", "property": "orbital make-up of the electronic states", "method": {"name": "r²SCAN, with Löwdin's projections of the states", "program": "our DFT code", "known_error": "In our tests on 61 crystals, our DFT code and VASP agreed within 0.05 eV on a centre and 1 point on a share nine times in ten, but another choice of orbitals often changes a share by 10 to 60% of itself, and typically moves a centre by 0.1 eV, or by 0.3 for an early metal's d and 0.7 for a metal's p."}, "notes": ["Our DFT code projects the states on free atoms' orbitals, made orthogonal by Löwdin's method, and our own script averages over energy, so counts and shares are approximate.", "A shell's centre is the mean energy of the middle 80% of its filled states, over all its element's atoms, and its marks are the means around their 10% and 90% points. Its count includes its share of the bonds, so a formally empty shell has one too.", "Energies are from the Fermi level, and states are counted down to −12 eV, or −17 for Y 4d. A shell may have gaps between its marks, so its centre is a mean and needn't be a level. Weight in a distant band can pull a mark far out, and the centre too.", "Densities of states are of both spins, and are converged to about 5%, except beside narrow peaks and in dips. Those at the Fermi level are averaged over about 0.1 eV, so beside a steep edge they take in its tail.", "The d shell of Y is wide enough to take in part of the neighbours' states, so its weight in the filled states and at the Fermi level can be too high."], "caution": "Some of these results are doubtful; see the notes after them.", "values": {"filled_shells": {"Y 4d": {"electrons_per_atom": 2.5, "centre_eV": -2.31, "lower_mark_eV": -4.9, "upper_mark_eV": -0.2}, "Cu 3d": {"electrons_per_atom": 9.8, "centre_eV": -3.11, "lower_mark_eV": -3.9, "upper_mark_eV": -2.3}}, "states_at_the_fermi_level_per_eV_per_atom": 0.52, "mean_states_per_eV_per_atom_in_ranges_from_the_fermi_level": {"−1.5 to 0 eV": 0.39, "−0.3 to 0 eV": 0.46, "0 to 0.3 eV": 0.48, "0 to 1.5 eV": 0.36}, "shares_at_the_fermi_level_percent": {"Y 4d": 33, "Cu 3d": 9, "the rest": 58}, "states_at_the_fermi_level_per_eV_per_atom_of_its_element": {"Y 4d": 1.2, "Cu 3d": 0.085}}, "structure": {"cell": {"a": 6.558, "c": 5.311}, "sites": [["Y", "2a", 0, 0, 0], ["Mg", "4d", 0, 0.5, 0.25], ["Cu", "8h", 0.3144, 0.3144, 0]], "relaxed_in": "r²SCAN", "starting_structure": "a calculated one from the Alexandria database"}, "ground_state": {"method": "r²SCAN", "program": "our DFT code", "energy_above_hull_meV_per_atom": 55, "magnetic_order": "none"}, "notes_on_the_results": {"notes": ["Within 1.5 eV of the Fermi level the density of states, per eV and atom and averaged over about 0.1 eV, is highest (0.52) at the Fermi level. Within 1.5 eV of the Fermi level it is lowest (0.27) at +1.15 eV.", "The rest of the states lies in shells that aren't named, such as most elements' outer s, or in no orbital, as between the atoms. At the Fermi level it is so large that the named shells are a poor description. Most metals' empty p shells aren't projected on, so their neighbours' counts and shares take in part of that weight."]}, "run_times": {"this_property": ["Our DFT code, r²SCAN single point with density of states (7 atoms, 9×9×9 k-mesh, 16×16×16 k-mesh for the density of states): 13 s on 16 vCPUs (AMD EPYC)."]}}